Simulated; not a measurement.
{"formula": "Rb2NaAcBr6", "space_group": "P2_1/c", "property": "orbital make-up of the electronic states", "method": {"name": "r²SCAN+rVV10, with Löwdin's projections of the states", "program": "our DFT code", "known_error": "In our tests on 61 crystals, our DFT code and VASP agreed within 0.05 eV on a centre and 1 point on a share nine times in ten, but another choice of orbitals often changes a share by 10 to 60% of itself, and typically moves a centre by 0.1 eV, or by 0.3 for an early metal's d and 0.7 for a metal's p."}, "notes": ["Our DFT code projects the states on free atoms' orbitals, made orthogonal by Löwdin's method, and our own script averages over energy, so counts and shares are approximate.", "A shell's centre is the mean energy of the middle 80% of its filled states, over all its element's atoms, and its marks are the means around their 10% and 90% points. Its count includes its share of the bonds, so a formally empty shell has one too.", "Energies are from the valence-band top, and states are counted down to −12 eV, or −17 for Rb 4p, Ac 6d and Br 4p. A shell may have gaps between its marks, so its centre is a mean and needn't be a level. Weight in a distant band can pull a mark far out, and the centre too.", "The shares of the highest filled and the lowest empty state are means over any states that are degenerate with them. Those within 0.3 eV can differ, since a flatter band nearby can outweigh that state.", "The d shell of Ac is wide enough to take in part of the neighbours' states, so its weight in the filled states can be too high.", "The f shell of Ac is empty in the free atom, so its count is mixed in from other states, and its weight in the filled states depends much on the projection.", "These states are calculated without spin–orbit coupling, which would split Br 4p and Rb 4p.", "The remaining notes are on the crystal's structure and ground state.", "The gap of a halide in r²SCAN+rVV10 is typically 25 to 35% too narrow, by our tests.", "With spin–orbit coupling a gap in r²SCAN+rVV10 is usually too narrow, so it needn't be nearer the real one than the gap without."], "caution": "Some of these results are doubtful; see the notes after them.", "values": {"filled_shells": {"Rb 4p": {"electrons_per_atom": 6.0, "centre_eV": -8.71, "lower_mark_eV": -8.7, "upper_mark_eV": -8.7}, "Ac 6d": {"electrons_per_atom": 1.7, "centre_eV": null, "lower_mark_eV": null, "upper_mark_eV": -0.6}, "Ac 5f": {"electrons_per_atom": 0.4, "centre_eV": -0.45, "lower_mark_eV": -1.1, "upper_mark_eV": -0.1}, "Br 4p": {"electrons_per_atom": 5.5, "centre_eV": -0.65, "lower_mark_eV": -1.5, "upper_mark_eV": -0.1}}, "shares_within_0.3_eV_of_the_valence_band_top_percent": {"Br 4p": 97, "Ac 5f": 2, "the rest": 1}, "shares_within_0.3_eV_of_the_conduction_band_bottom_percent": {"Ac 6d": 9, "Br 4p": 3, "the rest": 88}, "shares_of_the_highest_filled_state_percent": {"Br 4p": 99, "the rest": 1}, "shares_of_the_lowest_empty_state_percent": {"Ac 6d": 1, "the rest": 99}}, "structure": {"cell": {"a": 7.747, "b": 8.348, "c": 13.562, "beta": 123.51}, "sites": [["Rb", "4e", 0.2168, 0.0826, 0.7479], ["Na", "2a", 0, 0, 0], ["Ac", "2d", 0.5, 0, 0.5], ["Br", "4e", 0.1289, 0.1952, 0.4472], ["Br", "4e", 0.2581, 0.6923, 0.4478], ["Br", "4e", 0.3505, 0.0275, 0.2432]], "relaxed_in": "r²SCAN+rVV10", "starting_structure": "a calculated one from the Alexandria database"}, "ground_state": {"method": "r²SCAN+rVV10", "program": "our DFT code", "energy_above_hull_meV_per_atom": 55, "magnetic_order": "none"}, "notes_on_the_results": {"notes": ["Part of Ac 6d lies far down, among the s bands, which pull its lower mark down to −12.9 eV, and can pull its centre too, which comes out at −2.93 eV, so neither is given as a value.", "The highest energy at which Rb 4p holds most of the states is −8.66 eV, and the next band begins 6.65 eV above that.", "The rest of the states lies in shells that aren't named, such as most elements' outer s, or in no orbital, as between the atoms. At the conduction-band bottom it is so large that the named shells are a poor description. Most metals' empty p shells aren't projected on, so their neighbours' counts and shares take in part of that weight."]}, "run_times": {"this_property": ["Our DFT code, r²SCAN+rVV10 single point with density of states (20 atoms, 36 k-points, 245-point k-mesh for the density of states): 1.7 min on 16 vCPUs (Intel Xeon)."]}}